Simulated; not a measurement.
{"formula": "NiIrF6", "space_group": "P-31c", "property": "relaxed structure and formation energy", "method": {"name": "r²SCAN", "program": "dft", "known_error": "On oxides and halides in our tests, it missed measured formation enthalpies by 0.07 eV per atom and volumes by 1% on average. Its competing phases and elements may have used any of our builds. Put on one zero, their energies agreed within 0.13 meV per atom in nine of ten, but about one magnetic run in fifty ended in another state."}, "notes": ["A learned potential took the relaxation's first steps, and DFT finished it. No distortion of lower symmetry was looked for, except any that an order of spins or orbitals brings, so the crystal may be unstable against one.", "The hull is built from a list of measured and predicted phases of these elements, in the same method. Most of those were relaxed by a learned potential and then loosely by DFT, which in a few left the potential's cell as it was.", "In our tests the cohesive energies of 22 transition metals missed by 0.4 eV per atom on average, and a compound carries its elements' errors in proportion.", "The formation energy is relative to ferromagnetic fcc Ni, fcc Ir and F₂ molecules.", "The calculation leaves out spin–orbit coupling, which is strong on Ir, and can change or remove the moments, and with them the order and any gap.", "r²SCAN can choose the wrong magnetic order, or give one to a crystal that really has none."], "caution": "Some of these results are doubtful; see the notes after them.", "structure": {"cell": {"a": 4.863, "c": 9.175}, "sites": [["Ni", "2c", "1/3", "2/3", 0.25], ["Ir", "2b", 0, 0, 0], ["F", "12i", 0.0058, 0.3274, 0.1247]], "relaxed_in": "r²SCAN", "before_relaxation": {"source": "a calculated one from the Alexandria database", "space_group": "P-31c", "cell": {"a": 4.972, "c": 9.321}, "sites": [["Ni", "2c", "1/3", "2/3", 0.25], ["Ir", "2b", 0, 0, 0], ["F", "12i", 0.0096, 0.3263, 0.1234]]}}, "values": {"formation_energy_eV_per_atom": -1.885, "energy_above_hull_meV_per_atom": 10, "cohesive_energy_eV_per_atom": 4.02, "band_gap_eV": 0.43, "gap_is_direct": false, "least_direct_gap_eV": 0.5, "density_g_per_cm3": 6.45, "volume_Å3_per_atom": 11.74, "magnetic_order": "ferromagnetic", "kind_of_order_is_decided_in_this_method": true, "net_moment_μB_per_formula_unit": 3.0, "dimensions_of_bonding": 3, "is_polar": false, "nearest_neighbours_Å": {"Ir–F": 1.95, "Ni–F": 1.99}, "neighbours": {"Ni": "6 F at 1.99 Å [NiF₆ octahedron]", "Ir": "6 F at 1.95 Å [IrF₆ octahedron]", "F": "1 Ir at 1.95 Å and 1 Ni at 1.99 Å (Ir–F–Ni 134°)"}, "shortest_distances_of_other_pairs_Å": {"Ni–Ir": 3.63}, "lowest_mixture_of_other_formulas": [{"formula": "NiF2", "space_group": "P4_2/mnm", "share_of_atoms": 0.375, "formation_energy_eV_per_atom": -2.256, "structure_is_from": "the Materials Project"}, {"formula": "IrF3", "space_group": "R-3c", "share_of_atoms": 0.333, "formation_energy_eV_per_atom": -1.534, "structure_is_from": "the Materials Project"}, {"formula": "IrF6", "space_group": "Pnma", "share_of_atoms": 0.292, "formation_energy_eV_per_atom": -1.634, "structure_is_from": "the Materials Project"}], "energy_above_that_mixture_meV_per_atom": -51}, "notes_on_the_results": {"notes": ["Through its 6 F, Ni shares corners with 6 Ir. Through its 6 F, Ir shares corners with 6 Ni.", "The crystal lies 10 meV per atom above another structure of this formula, one built by analogy with a form of NiRhF₆, in space group R-3. That structure has a formation energy of −1.894 eV per atom and 12.0 Å³ per atom, and is listed with 8 atoms in its primitive cell. On its own mesh of k-points, that structure's gap is 0.5 eV in r²SCAN (a full calculation may find another magnetic order, and a gap that differs by about 1 eV).", "The band gap is indirect, from Γ to a point near k = (0.66, −0.33, 0.09). Both edges of the gap belong to the minority spin. The least direct gap within one spin lies at Γ. Here k is in the reciprocal axes of the conventional cell.", "Its bands and formation energy have no values with spin–orbit coupling, since the run with it ended with other moments than the run without, which may or may not be the coupling's doing. In r²SCAN their gaps are 0.24 eV with it and 0.43 eV without it, on their own k-mesh.", "Without a U, the gap in r²SCAN of a compound with moments on an open d shell can be several times too narrow."]}, "run_times": {"relaxation_and_ground_state": ["The learned potential PET-OMat, first guess at the structure, which DFT may not use (16 atoms): 10 s on 4 vCPUs (AMD EPYC).", "r²SCAN single point, 4 runs (16 atoms): from 9 s (75 k-points, spin-polarised) to 21 s (144 k-points, spin-polarised, light settings) on 4 vCPUs, summing to 61 s.", "r²SCAN single point, 11 runs (spin-polarised): from 10 s to 92 s (both of those: 32 atoms, 72 k-points, light settings) on 16 vCPUs, summing to 6.3 min.", "r²SCAN relaxation, 4 runs (spin-polarised): from 10 s (16 atoms, 144 k-points, 6 steps) to 45 s (32 atoms, 54 k-points, 11 steps) on 16 vCPUs (Intel Xeon), summing to 1.8 min.", "r²SCAN single point with band energies, 2 runs (16 atoms, 256 k-points, spin-polarised): 12 s (bands at 29 k-points) and 17 s (bands at 99 k-points) on 16 vCPUs (Intel Xeon).", "r²SCAN single point with band energies (16 atoms, 75 k-points, bands at 14 k-points, spin-polarised): 13 s on 4 vCPUs (AMD EPYC).", "r²SCAN+SOC single point with band energies, 2 runs (16 atoms, 75 k-points): 17 s (with a search for the band edges over many further k-points) and 18 s (bands at 14 k-points) on 16 vCPUs (Intel Xeon).", "Together these used 2.5 vCPU-hours."]}}